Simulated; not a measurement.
{"formula": "ScIr2Ga2", "space_group": "P4/mbm", "property": "plasma frequency and Fermi velocity", "method": {"name": "r²SCAN", "program": "The DFT code and BoltzTraP2 26.3.1", "known_error": "In our tests on 28 metals, its plasma frequencies missed the measured ones by 13% in the median and were mostly too high, most of all in the magnets Fe and FeSn, at 1.7 and 2.6 times the measured."}, "notes": ["BoltzTraP2 interpolated the bands from 345 irreducible k-points. The sums over the Fermi surface are at 300 K, without spin–orbit coupling. The plasma frequency is Drude's, unscreened. All electrons are taken to have one mean free path λ, which isn't calculated. Correlations that make electrons heavier are left out.", "These are the figures of the magnetic order that is given, and can change much with that order."], "caution": "The crystal's structure or ground state is in some doubt; see the notes after the results.", "structure": {"cell": {"a": 7.342, "c": 2.857}, "sites": [["Sc", "2a", 0, 0, 0], ["Ir", "4h", 0.1736, 0.6736, 0.5], ["Ga", "4g", 0.375, 0.875, 0]], "relaxed_in": "r²SCAN", "starting_structure": "a calculated one from the Alexandria database"}, "values": {"plasma_frequency_eV": 5.06, "rms_fermi_velocity_1e5_m_per_s": 6.17, "resistivity_times_mean_free_path_1e-16_ohm_m2": 12.5, "lowest_plasma_frequency_eV": 4.86, "highest_plasma_frequency_eV": 5.42, "resistivity_times_mean_free_path_along_best_axis_1e-16_ohm_m2": 9.96, "resistivity_times_mean_free_path_along_worst_axis_1e-16_ohm_m2": 14.3, "spin_polarisation_of_current_percent": 2}, "ground_state": {"method": "r²SCAN", "program": "dft", "energy_above_hull_meV_per_atom": 106, "magnetic_order": "ferromagnetic", "kind_of_order_is_decided_in_this_method": false}, "notes_on_the_results": {"notes": ["The plasma frequency is 4.86 eV in the ab plane and 5.42 along c, with a root mean square of 5.06.", "The resistivity times λ is 14.3 × 10⁻¹⁶ Ω m² in the ab plane and 9.96 along c, with a harmonic mean of 12.5.", "The mean plasma frequency is 3.62 eV for the majority spin and 3.53 eV for the minority spin, which add in squares. In these sums the two spins have 0.23 and 0.17 states per eV and atom, with root-mean-square velocities of 5.81 and 6.62 × 10⁵ m/s. With one relaxation time, the current's spin polarisation is 2%, in favour of the majority spin.", "The remaining notes are on the crystal's structure and ground state.", "The magnetic order is undecided, since the lowest states are too close to rank with confidence. DFT often gives a metal weak moments that the real one lacks, so this one's may not be real."]}, "run_times": {"this_property": ["r²SCAN single point with band energies, 5 runs (10 atoms, 576 k-points, spin-polarised): from 15 s (bands at 150 k-points) to 33 s (bands at 320 k-points) on 16 vCPUs, summing to 1.8 min.", "BoltzTraP2, band interpolation and Boltzmann transport, 3 runs (10 atoms, 18 bands): from 14 s (150 irreducible k-points) to 19 s (345 irreducible k-points) on 4 vCPUs (AMD EPYC), summing to 49 s.", "Together these used 32 vCPU-minutes."]}}